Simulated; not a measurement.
{"formula": "KSb4F13", "space_group": "I-4", "property": "band gap under pressure", "method": {"name": "r²SCAN, from cells of slightly less and more volume with the shape and atoms relaxed, at 0 K", "program": "dft", "known_error": "In our tests of r²SCAN on nine mostly stiff crystals without moments, the gap's dE/d ln V was on average 1.0 eV from the measured one and its dE/dP 7 meV per GPa, though a soft crystal's error per GPa can be many times that."}, "notes": ["The slopes leave out spin–orbit coupling, which can change them.", "The remaining notes are on the crystal's structure and ground state.", "The gap of a halide in r²SCAN is typically 25 to 35% too narrow, by our tests."], "caution": "Some of these results are doubtful; see the notes after them.", "structure": {"cell": {"a": 9.551, "c": 6.371}, "sites": [["K", "2a", 0, 0, 0], ["Sb", "8g", 0.0241, 0.2979, 0.497], ["F", "2c", 0, 0.5, 0.25], ["F", "8g", 0.0709, 0.8501, 0.6633], ["F", "8g", 0.0846, 0.3675, 0.9032], ["F", "8g", 0.0959, 0.7701, 0.2713]], "relaxed_in": "r²SCAN", "starting_structure": "a calculated one from the Materials Project"}, "values": {"gap_slope_with_pressure_meV_per_GPa": -32.4, "gap_slope_with_log_volume_eV": 0.72, "least_direct_gap_slope_with_log_volume_eV": 0.73, "hydrostatic_bulk_modulus_GPa": 22.1}, "ground_state": {"method": "r²SCAN", "program": "dft", "energy_above_hull_meV_per_atom": 0, "band_gap_eV": 5.29, "band_gap_with_spin_orbit_eV": 5.24, "magnetic_order": "none"}, "notes_on_the_results": {"notes": ["With 2% less and more volume (steps of 0.02 in ln V), and the shape and atoms relaxed, the pressure changes by +0.47 and −0.41 GPa, which is a bulk modulus of 22.1 GPa. Each 1% of volume changes a by 0.41% and c by 0.17%.", "The r²SCAN gap changes by −14 meV when squeezed and by +15 meV when stretched, so dE/d ln V is 0.72 eV and dE/dP is −32.4 meV per GPa.", "The least direct gap changes by −14 meV when squeezed and by +15 meV when stretched, so its dE/d ln V is 0.73 eV and its dE/dP is −33.3 meV per GPa.", "A slope of under 1 eV in the volume is within the method's error, so even its sign is unsure."]}, "run_times": {"this_property": ["r²SCAN relaxation in a fixed cell, 5 runs (18 atoms, 160 k-points): from 11 s (1 step) to 28 s (6 steps) on 16 vCPUs (AMD EPYC), summing to 99 s.", "r²SCAN single point with band energies, 3 runs (18 atoms, 32 k-points, bands at 41 k-points): 11 to 13 s each on 16 vCPUs (AMD EPYC), summing to 36 s.", "Together these used 36 vCPU-minutes."]}}